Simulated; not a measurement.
{"material": "A free film of monoclinic (P2₁/c) Hf0.5Zr0.5O2 with (110) faces, 8 layers of cations thick, at its crystal's own lattice, with 1 × (HCl taken up) on each face of the cell", "series": ["A free film of monoclinic (P2₁/c) Hf0.5Zr0.5O2 with (110) faces, 8 layers of cations thick, at its crystal's own lattice, with both faces ended alike. What changes is the ending.", "A free film of a compound in the phase monoclinic (P2₁/c) with (110) faces, 8 layers of cations thick, at its crystal's own lattice, with 1 × (HCl taken up) on each face of the cell. What changes is the compound.", "A free film of Hf0.5Zr0.5O2 with faces that come from the fluorite cube's {110}, 8 layers of cations thick, at its crystal's own lattice, with 1 × (HCl taken up) on each face of the cell. What changes is the phase and its face.", "A free film of monoclinic (P2₁/c) Hf0.5Zr0.5O2 with (110) faces, 8 layers of cations thick, at its crystal's own lattice, with n × (HCl taken up) on each face of the cell. What changes is the number n."], "method": "Plane-wave PAW DFT in VASP 6.6.1, with static nuclei and a 600 eV cutoff, on a neutral periodic film of Zr8Hf8O32Cl2H2 with 14 Å of vacuum and a dipole correction. It was cut from the crystal's r²SCAN+rVV10 structure (indexed on a cell of 5.109, 5.208 and 5.269 Å at 90.0°, 99.2° and 90.0°), with a face of 5.269 × 7.295 Å at 96.4°. Hf and Zr fill alternate planes, which cross the film. Energies are on a 2×1 k-mesh that is shifted off Γ. Levels are on a 2×2 one with Γ, which can miss a band's edge, and so are HSE06's energies, as differences from r²SCAN+rVV10's. One-shot HSE06 is HSE06's energy and levels on r²SCAN+rVV10's orbitals, without self-consistency. There is no vibrational energy, substrate or electrode. The learned potential PET-MAD, with an electrostatic term of ours, relaxed 846 arrangements of a face on 1 cut of the crystal, with the inside held, and then 39 whole films. It also relaxed 2 starts made from the forms that like films take at another thickness or strain, in a smaller cell or in a like compound, or from its own with Hf and Zr exchanged. With steps from PET-MAD, r²SCAN+rVV10 relaxed 2 structures, and this is the lowest that keeps the phase. The others ended +0.22 eV from it. No larger cell was searched, and no other phase unless this film or a like one fell into it. Every atom was free, with no symmetry. The other functionals' values are single points on that structure and on its crystal's. By our own marks, a film keeps its phase if at most a twentieth of its middle layers' bonds break, as few are new, and as vectors they lie within 0.42 Å of the crystal's on average. A bond that moves by over 1.2 Å counts as broken.", "known_errors": ["We have no measured energy for this sort of ending.", "The crystals' ionisation energies in HSE06, one-shot or self-consistent, against 9 from photoemission on oxides and GaN: 7% off on average (our mark is 10%), and 3 are too large in size; the changes between them are 71% off (mark 50%), and 24 of 27 go the right way. This missed our marks.", "A search with twice the effort, from another seed, found a lower form, by over 0.02 J/m², in 3 of 34 films with an ending or moved ions that keep their phase. The largest gain was 0.09 J/m², or 8% of their mean surface energy.", "The records give the forms so found, but a film with no such start may have missed as much.", "With hydrogen on the faces, the levels depend on which of several nearly tied arrangements is lowest. In 33 of our first 94 watered films with several forms, those within 0.1 eV of each other differed by over 0.5 eV in the vacuum's step, and by up to 1.9 eV, or 30% of an ionisation energy.", "In PBEsol, Quantum ESPRESSO's energies for each area differ from VASP's by 1.1% on average, in 82 of our bare films.", "On average over the 306 of our bare Hf0.5Zr0.5O2 films that had both, one-shot HSE06 differs from self-consistent HSE06 by 0.2% in the energy for each area, +0.05 eV (+0.6%) in the ionisation energy and +0.13 eV (+2.4%) in the gap."], "thickness_at_the_crystal's_density_nm": 1.45, "r²SCAN+rVV10_phase": "Of the 78 bonds that its middle has as cut, it has broken 0, and it has made 0 new. As vectors they lie 0.06 Å from the crystal's. The coordination there is 6.7. So it keeps its phase.", "energies": {"about": "The film's energy over that of its crystal and the gases, for the area of its two faces, so it's their mean. The cell takes up 2 HCl, as free molecules at 0 K.", "surface_energy_J_per_m2": {"r²SCAN+rVV10": 0.753, "r²SCAN": 0.589, "PBEsol": 0.538, "LDA": 0.616, "one-shot HSE06": 0.5, "spread_as_percent_of_the_main_value": 34}, "the_compound's_usual_phase": "monoclinic (P2₁/c)", "the_film's_energy_over_that_phase's_crystal_and_the_gases_meV_per_cation": {"r²SCAN+rVV10": 224.8, "r²SCAN": 175.8, "PBEsol": 160.4, "LDA": 183.9, "one-shot HSE06": 149.1}, "its_own_crystal's_part_of_that_meV_per_cation": {"r²SCAN+rVV10": 0.4, "r²SCAN": 0.3, "PBEsol": 0.1, "LDA": 0.3, "one-shot HSE06": 0.1}, "coverage": "2.62 × (HCl taken up) per nm²", "energy_of_the_change_from_the_bare_film_eV": {"for": "each (HCl taken up)", "r²SCAN+rVV10": -2.506, "r²SCAN": -2.353, "PBEsol": -2.176, "LDA": -2.439, "one-shot HSE06": -2.249, "methods_agree_on_the_sign": "yes"}}, "r²SCAN+rVV10_stress": {"about": "The film's stress beyond its crystal's, as the mean of its two faces. It's positive where a face would shrink, and x is along the cell's first axis.", "surface_stress_N_per_m": {"xx": -1.15, "yy": 0.62, "xy": 0.07}}, "levels_eV": {"the_top's_vacuum_over_the_bottom's": {"r²SCAN+rVV10": -0.13, "r²SCAN": -0.13, "PBEsol": -0.12, "LDA": -0.12}, "about_the_edges": "Against the vacuum beside each face. The film's own edges are its last filled and first empty levels, wherever in the film they lie. The crystal's edges are those of the bulk, placed by the mean potential at the middle layers' cations, so they leave out surface states and confinement.", "the_film's_own_edges": {"r²SCAN+rVV10": {"top": {"ionisation_energy": 7.9, "electron_affinity": 3.65}, "bottom": {"ionisation_energy": 8.02, "electron_affinity": 3.78}, "gap": 4.25}, "one-shot HSE06": {"top": {"ionisation_energy": 8.62, "electron_affinity": 3.19}, "bottom": {"ionisation_energy": 8.74, "electron_affinity": 3.32}, "gap": 5.42}}, "the_crystal's_edges": {"r²SCAN+rVV10": {"top": {"ionisation_energy": 8.09, "electron_affinity": 3.76}, "bottom": {"ionisation_energy": 8.21, "electron_affinity": 3.89}, "gap": 4.32}, "one-shot HSE06": {"top": {"ionisation_energy": 8.82, "electron_affinity": 3.32}, "bottom": {"ionisation_energy": 8.95, "electron_affinity": 3.44}, "gap": 5.5}}, "change_in_the_crystal's_ionisation_energy_from_the_bare_film_as_the_faces'_mean": {"r²SCAN+rVV10": 2.02, "one-shot HSE06": 2.02, "methods_agree_on_the_sign": "yes"}}, "r²SCAN+rVV10_structure": {"about": "Coordinations are Hoppe's effective ones, with their weighted bond lengths. An anion's charge is Bader's, with its hydrogens'. A face's anions are those down to 1.2 Å under its outer layer of cations.", "space_group_within_0.05_A": "P1", "its_cut_leaves_two_like_faces": true, "the_crystal": {"coordination": 6.7, "bond_A": 2.134, "bader_charge_e": 2.66, "anions": ["4 O on 3 cations at 2.09 Å, -1.31 e", "4 O on 4 cations at 2.20 Å, -1.36 e"]}, "layers_of_cations_from_the_top": {"coordination": [5.9, 6.8, 6.7, 6.7, 6.7, 6.7, 6.7, 5.9], "bond_A": [2.131, 2.139, 2.128, 2.134, 2.133, 2.128, 2.135, 2.129], "bader_charge_e": [2.61, 2.67, 2.66, 2.66, 2.66, 2.66, 2.67, 2.61]}, "spacings_between_them_A": [1.399, 2.178, 1.481, 2.141, 1.476, 2.193, 1.371], "their_changes_from_the_crystal's_percent": [-7.5, 3.2, -2.1, 1.5, -2.4, 3.9, -9.4], "each_face's_anions_and_any_foreign_ones_inside": {"top": ["1 Cl on 1 cation at 2.40 Å, -0.69 e", "4 O on 3 cations at 2.09 Å, -1.29 e", "1 OH on 2 cations at 2.17 Å, -0.69 e"], "bottom": ["1 Cl on 1 cation at 2.46 Å, -0.69 e", "4 O on 3 cations at 2.09 Å, -1.29 e", "1 OH on 2 cations at 2.13 Å, -0.68 e"]}, "cell_A": [[5.269, 0.0, 0.0], [-0.817, 7.249, 0.0], [0.0, 0.0, 31.0]], "fractional_positions": {"Cl": "0.0695 0.2010 0.7742; 0.7931 0.6142 0.2258", "H": "0.5889 0.9684 0.7328; 0.5291 0.8025 0.2670", "O": "0.5290 0.9080 0.7065; 0.3664 0.5213 0.7064; 0.8903 0.5379 0.7045; 0.0452 0.0092 0.6864; 0.7407 0.2468 0.6651; 0.2626 0.3262 0.6420; 0.9002 0.7306 0.6369; 0.4018 0.7418 0.6369; 0.4765 0.0367 0.5922; 0.9746 0.0474 0.5909; 0.6223 0.4370 0.5886; 0.1384 0.5314 0.5666; 0.8299 0.7673 0.5454; 0.3434 0.8582 0.5251; 0.9857 0.2456 0.5216; 0.4876 0.2536 0.5195; 0.5553 0.5531 0.4756; 0.0564 0.5622 0.4732; 0.7036 0.9510 0.4712; 0.2175 0.0448 0.4502; 0.9118 0.2819 0.4282; 0.4271 0.3711 0.4077; 0.0674 0.7605 0.4039; 0.5656 0.7687 0.4033; 0.6384 0.0636 0.3589; 0.1422 0.0768 0.3581; 0.7804 0.4869 0.3533; 0.3004 0.5646 0.3304; 0.0133 0.8054 0.3076; 0.5320 0.8905 0.2905; 0.6691 0.2790 0.2902; 0.1443 0.2732 0.2902", "Hf": "0.0778 0.3016 0.7003; 0.6113 0.4999 0.6549; 0.1690 0.8044 0.5826; 0.7043 0.0196 0.5351; 0.2529 0.3194 0.4659; 0.7814 0.5327 0.4180; 0.3297 0.8318 0.3494; 0.8773 0.0586 0.3063", "Zr": "0.1646 0.7494 0.6906; 0.7142 0.9775 0.6457; 0.2600 0.2779 0.5775; 0.7895 0.4911 0.5294; 0.3367 0.7906 0.4605; 0.8722 0.0056 0.4132; 0.4247 0.3103 0.3403; 0.9526 0.5093 0.2950"}}, "run_times": ["a crystal's r²SCAN+rVV10 relaxation in VASP, with steps from PET-MAD, 2 runs (12 atoms): 255 to 263 s each on 16 vCPUs (AMD EPYC).", "a search of the faces with the learned potential PET-MAD, 5 runs (48 to 52 atoms): 259 to 436 s each on 16 vCPUs (AMD EPYC, Intel Xeon).", "a film's r²SCAN+rVV10 relaxation in VASP, with steps from PET-MAD, 3 runs (48 to 52 atoms): 281 to 1,243 s each on 16 vCPUs (AMD EPYC, Intel Xeon).", "relaxations with the learned potential PET-MAD, 3 runs (48 to 52 atoms): 29 to 46 s each on 8 vCPUs (AMD EPYC).", "a film's single points in VASP, in r²SCAN+rVV10, r²SCAN, PBEsol and the LDA, with Bader's charges by critic2, 2 runs (48 to 52 atoms): 765 to 794 s each on 16 vCPUs (AMD EPYC).", "a film's one-shot HSE06 single point in VASP, after one in r²SCAN+rVV10, 2 runs (48 to 52 atoms): 810 to 842 s each on 16 vCPUs (AMD EPYC).", "a crystal's single points in VASP, in r²SCAN+rVV10, r²SCAN, PBEsol and the LDA, with Bader's charges by critic2 (12 atoms): 167 s on 8 vCPUs (AMD EPYC).", "a crystal's one-shot HSE06 single point in VASP, after one in r²SCAN+rVV10, 3 runs (12 atoms): 180 to 282 s each on 8 vCPUs (AMD EPYC).", "a crystal's single points in VASP, in r²SCAN+rVV10, r²SCAN, PBEsol and the LDA, with Bader's charges by critic2, 2 runs (12 atoms): 261 to 322 s each on 16 vCPUs (AMD EPYC).", "a film's HSE06 single point in VASP, after one in r²SCAN+rVV10 (48 atoms): 5,384 s on 32 vCPUs (AMD EPYC).", "a crystal's HSE06 single point in VASP, after one in r²SCAN+rVV10 (12 atoms): 856 s on 32 vCPUs (AMD EPYC).", "a molecule's r²SCAN+rVV10 relaxation in VASP, and its single points in the other functionals (2 atoms): 239 s on 16 vCPUs (AMD EPYC)."]}